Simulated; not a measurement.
{"formula": "Na4Al3Ge3O12Cl", "space_group": "P-43n", "property": "infrared spectrum", "method": {"name": "r²SCAN, from the harmonic vibrations at Γ and the Born charges", "program": "dft", "known_error": "In our tests of r²SCAN on 200 measured infrared and Raman lines of 41 crystals, half of the frequencies were within 1.6% and nine in ten within 7%, soft ones worst, but no intensity was compared with a measurement."}, "notes": ["By symmetry, the optical modes are 4A1 + 10E, seen in Raman spectra alone; 18T2, seen in both Raman and infrared spectra; and 6A2 + 17T1, seen in neither.", "Only a few kinds of bond are examined in naming a mode's motion, so it may also stretch others.", "The lines are at their harmonic, transverse frequencies. Stability away from Γ wasn't calculated. Intensities are areas, averaged over directions and for a mole of the formula as it's written. A relative one has the largest as 100, and is null where symmetry forbids the line. Only the main shares of the kinetic energy are given.", "The remaining notes are on the crystal's structure and ground state.", "The gap in r²SCAN is typically 20 to 30% too narrow, by our tests."], "values": {"infrared_active_lines": 18, "strongest_line_cm-1": 845, "its_intensity_km_per_mol": 6530, "total_intensity_km_per_mol": 11003, "highest_polar_longitudinal_frequency_cm-1": 930, "lines": [{"frequency_cm-1": 79, "symmetry": "T1", "relative_intensity": null, "raman_active": false, "kinetic_energy": "Cl 51%, Na 35%"}, {"frequency_cm-1": 87, "symmetry": "T1", "relative_intensity": null, "raman_active": false, "kinetic_energy": "O 37%, Ge 31%, Na 25%"}, {"frequency_cm-1": 97, "symmetry": "T2", "relative_intensity": 1, "raman_active": true, "kinetic_energy": "O 39%, Ge 27%, Cl 18%"}, {"frequency_cm-1": 99, "symmetry": "T2", "relative_intensity": 0, "raman_active": true, "kinetic_energy": "O 33%, Cl 24%, Ge 20%"}, {"frequency_cm-1": 109, "symmetry": "T2", "relative_intensity": 0, "raman_active": true, "kinetic_energy": "O 43%, Cl 24%, Na 16%"}, {"frequency_cm-1": 112, "symmetry": "T1", "relative_intensity": null, "raman_active": false, "kinetic_energy": "O 51%, Na 24%"}, {"frequency_cm-1": 128, "symmetry": "E", "relative_intensity": null, "raman_active": true, "kinetic_energy": "O 38%, Ge 28%, Na 27%"}, {"frequency_cm-1": 143, "symmetry": "T2", "relative_intensity": 0, "raman_active": true, "kinetic_energy": "Na 47%, Ge 25%, O 18%"}, {"frequency_cm-1": 147, "symmetry": "A2", "relative_intensity": null, "raman_active": false, "kinetic_energy": "Ge 65%, Al 18%, O 17%"}, {"frequency_cm-1": 167, "symmetry": "T1", "relative_intensity": null, "raman_active": false, "kinetic_energy": "O 37%, Ge 37%"}, {"frequency_cm-1": 176, "symmetry": "T1", "relative_intensity": null, "raman_active": false, "kinetic_energy": "Na 58%, O 38%"}, {"frequency_cm-1": 179, "symmetry": "E", "relative_intensity": null, "raman_active": true, "kinetic_energy": "Na 97%"}, {"frequency_cm-1": 182, "symmetry": "A1", "relative_intensity": null, "raman_active": true, "kinetic_energy": "Na 80%, O 20%"}, {"frequency_cm-1": 182, "symmetry": "T1", "relative_intensity": null, "raman_active": false, "kinetic_energy": "Na 50%, O 20%, Cl 17%"}, {"frequency_cm-1": 186, "symmetry": "T2", "relative_intensity": 0, "raman_active": true, "kinetic_energy": "Na 64%, Ge 17%"}, {"frequency_cm-1": 201, "symmetry": "T2", "relative_intensity": 5, "raman_active": true, "kinetic_energy": "Na 64%, Cl 19%"}, {"frequency_cm-1": 206, "symmetry": "A2", "relative_intensity": null, "raman_active": false, "kinetic_energy": "Na 89%"}, {"frequency_cm-1": 209, "symmetry": "T1", "relative_intensity": null, "raman_active": false, "kinetic_energy": "Na 41%, O 33%, Ge 16%"}, {"frequency_cm-1": 212, "symmetry": "T2", "relative_intensity": 4, "raman_active": true, "kinetic_energy": "Na 48%, O 27%"}, {"frequency_cm-1": 218, "symmetry": "E", "relative_intensity": null, "raman_active": true, "kinetic_energy": "Na 65%, Ge 17%, O 17%"}, {"frequency_cm-1": 227, "symmetry": "T1", "relative_intensity": null, "raman_active": false, "kinetic_energy": "O 74%"}, {"frequency_cm-1": 248, "symmetry": "E", "relative_intensity": null, "raman_active": true, "kinetic_energy": "O 76%"}, {"frequency_cm-1": 257, "symmetry": "T1", "relative_intensity": null, "raman_active": false, "kinetic_energy": "O 59%, Na 27%"}, {"frequency_cm-1": 260, "symmetry": "A1", "relative_intensity": null, "raman_active": true, "kinetic_energy": "O 81%, Na 19%"}, {"frequency_cm-1": 265, "symmetry": "T2", "relative_intensity": 2, "raman_active": true, "kinetic_energy": "O 82%"}, {"frequency_cm-1": 288, "symmetry": "T2", "relative_intensity": 4, "raman_active": true, "kinetic_energy": "O 66%, Ge 28%"}, {"frequency_cm-1": 311, "symmetry": "T1", "relative_intensity": null, "raman_active": false, "kinetic_energy": "O 49%, Ge 20%, Na 16%"}, {"frequency_cm-1": 313, "symmetry": "A2", "relative_intensity": null, "raman_active": false, "kinetic_energy": "O 74%"}, {"frequency_cm-1": 331, "symmetry": "E", "relative_intensity": null, "raman_active": true, "kinetic_energy": "O 71%, Ge 20%"}, {"frequency_cm-1": 349, "symmetry": "T1", "relative_intensity": null, "raman_active": false, "kinetic_energy": "O 61%, Al 25%"}, {"frequency_cm-1": 350, "symmetry": "T2", "relative_intensity": 15, "raman_active": true, "kinetic_energy": "O 53%, Al 24%, Ge 22%"}, {"frequency_cm-1": 355, "symmetry": "T2", "relative_intensity": 0, "raman_active": true, "kinetic_energy": "O 58%, Al 25%"}, {"frequency_cm-1": 381, "symmetry": "T2", "relative_intensity": 7, "raman_active": true, "kinetic_energy": "O 51%, Al 39%"}, {"frequency_cm-1": 427, "symmetry": "E", "relative_intensity": null, "raman_active": true, "kinetic_energy": "O 74%, Al 17%"}, {"frequency_cm-1": 450, "symmetry": "A2", "relative_intensity": null, "raman_active": false, "kinetic_energy": "O 76%, Al 15%"}, {"frequency_cm-1": 466, "symmetry": "A1", "relative_intensity": null, "raman_active": true, "kinetic_energy": "O 99%"}, {"frequency_cm-1": 479, "symmetry": "E", "relative_intensity": null, "raman_active": true, "kinetic_energy": "O 93%"}, {"frequency_cm-1": 497, "symmetry": "T1", "relative_intensity": null, "raman_active": false, "kinetic_energy": "O 76%, Ge 21%"}, {"frequency_cm-1": 552, "symmetry": "E", "relative_intensity": null, "raman_active": true, "kinetic_energy": "O 55%, Al 37%"}, {"frequency_cm-1": 576, "symmetry": "T1", "relative_intensity": null, "raman_active": false, "kinetic_energy": "O 54%, Al 43%"}, {"frequency_cm-1": 587, "symmetry": "T2", "relative_intensity": 0, "raman_active": true, "kinetic_energy": "O 45%, Al 35%, Ge 20%"}, {"frequency_cm-1": 609, "symmetry": "A2", "relative_intensity": null, "raman_active": false, "kinetic_energy": "O 44%, Al 39%, Ge 17%"}, {"frequency_cm-1": 618, "symmetry": "T2", "relative_intensity": 18, "raman_active": true, "kinetic_energy": "O 42%, Al 42%, Ge 15%"}, {"frequency_cm-1": 640, "symmetry": "T2", "relative_intensity": 10, "raman_active": true, "kinetic_energy": "O 45%, Al 38%, Ge 16%"}, {"frequency_cm-1": 644, "symmetry": "T1", "relative_intensity": null, "raman_active": false, "kinetic_energy": "O 47%, Al 37%, Ge 16%"}, {"frequency_cm-1": 824, "symmetry": "A2", "relative_intensity": null, "raman_active": false, "kinetic_energy": "O 81%", "motion": "stretches Ge–O and Al–O"}, {"frequency_cm-1": 842, "symmetry": "T2", "relative_intensity": 2, "raman_active": true, "kinetic_energy": "O 82%", "motion": "stretches Al–O and Ge–O"}, {"frequency_cm-1": 845, "symmetry": "T2", "relative_intensity": 100, "raman_active": true, "kinetic_energy": "O 82%", "motion": "stretches Al–O and Ge–O"}, {"frequency_cm-1": 858, "symmetry": "T1", "relative_intensity": null, "raman_active": false, "kinetic_energy": "O 82%", "motion": "stretches Al–O and Ge–O"}, {"frequency_cm-1": 858, "symmetry": "T2", "relative_intensity": 0, "raman_active": true, "kinetic_energy": "O 82%", "motion": "stretches Al–O and Ge–O"}, {"frequency_cm-1": 899, "symmetry": "A1", "relative_intensity": null, "raman_active": true, "kinetic_energy": "O 100%", "motion": "stretches Ge–O and Al–O"}, {"frequency_cm-1": 901, "symmetry": "E", "relative_intensity": null, "raman_active": true, "kinetic_energy": "O 91%", "motion": "stretches Ge–O"}, {"frequency_cm-1": 911, "symmetry": "T1", "relative_intensity": null, "raman_active": false, "kinetic_energy": "O 90%", "motion": "stretches Ge–O"}, {"frequency_cm-1": 934, "symmetry": "E", "relative_intensity": null, "raman_active": true, "kinetic_energy": "O 83%, Al 16%", "motion": "stretches Al–O and Ge–O"}, {"frequency_cm-1": 949, "symmetry": "T1", "relative_intensity": null, "raman_active": false, "kinetic_energy": "O 82%, Al 18%", "motion": "stretches Al–O and Ge–O"}]}, "structure": {"cell": {"a": 9.031}, "sites": [["Na", "8e", 0.1729, 0.1729, 0.1729], ["Al", "6c", 0.25, 0.5, 0], ["Ge", "6d", 0.25, 0, 0.5], ["O", "24i", 0.0746, 0.3572, 0.6434], ["Cl", "2a", 0, 0, 0]], "relaxed_in": "r²SCAN", "starting_structure": "a measured one from the Crystallography Open Database"}, "ground_state": {"method": "r²SCAN", "program": "dft", "energy_above_hull_meV_per_atom": 0, "magnetic_order": "none"}, "notes_on_the_results": {"notes": ["The Born charges, as means over directions and each element's atoms, are 1.04 for Na, 2.61 for Al, 3.03 for Ge, −1.67 for O and −1.01 for Cl. A line's dipole needn't follow from the mean Born charges, since their principal values run from −2.55 to −1.15 for O. A flat surface's strongest phonon polariton, at which the permittivity is −1, lies at 903 cm⁻¹."]}, "run_times": {"this_property": ["r²SCAN DFPT Γ-point phonons, permittivity and Born charges with their ground state (46 atoms, 3×3×3 k-mesh, further k-points of its own for the field's response): 4.1 min on 16 vCPUs (Intel Xeon)."]}}